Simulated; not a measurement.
{"film": "amorphous In–Al oxide (In:Al = 2:1)", "atoms_in_a_cell": {"In": 40, "Al": 20, "O": 90}, "method": "Plane-wave PAW calculations in our DFT code, on periodic amorphous cells of 52 to 72 metal atoms, which a learned potential quenched and r²SCAN relaxed. The other methods are single points there, and the nuclei are at rest. DD-PBE0 has 1/ε∞ of exact exchange, and HISS is a double range-separated hybrid. DD-RSH-CAM has Thomas and Fermi's range here, counting any filled outer d shells, which isn't fitted to ε(q) as the published method's is. In the gaps that share is 0.284 and that range 1.25 Å⁻¹, while for ε∞ DD-PBE0's share is 1.11 over r²SCAN's ε∞ of the cell. The structures are from the one k-point (¼, ¼, ¼), and the levels and masses from a 2×2×2 mesh that includes Γ. Permittivities are by perturbation theory, with the field on a shifted 2×2×2 mesh in r²SCAN, and at that one k-point in DD-PBE0, which lowered a hybrid's ε∞ by 1% in a cell of InGaZnO₄. The middle of the smooth cutoff is at 540 eV, or 510 in the hybrids and 570 in TASK, and the ageing's trials were at 330.", "film's_making": "The film is modelled by 6 cubic and periodic cells of 150 atoms, with no surface and no hydrogen of their own. They're fully oxidised (In at +3, Al at +3), so no cation dopes them, and they have no carriers. A learned potential cooled each from a melt, at 30 K/ps from 1,900 to 700 K, at no pressure. Its cations began mixed at random, and cells so small can't show whether they would separate. r²SCAN relaxed the cells to zero pressure, though a cube keeps a shear stress, mostly of 1 to 2 GPa, and aged them: it put a vacancy (neutral, and +2) or a proton at each O, or a hydride beside each metal atom, relaxed, undid that and relaxed again, and kept forms that were over 0.04 eV lower with no O–O or metal–metal bond. A wider search can still find lower ones. A sputtered or ALD film isn't made so, and its structure may differ.", "definitions": "The gap is from the highest filled level to the lowest empty one. The former is a localised tail state, so it isn't a Tauc gap. An edge's zero is the electrostatic potential within 0.5 Å of the O nuclei, less the free atom's, as a mean. It depends on the PAW datasets, so only changes between films in one method mean anything. Those aren't band offsets, since the zero moves with O's neighbours, as a core level does. The mass is the mean of three at the conduction band's minimum, with no carriers. The ions' part is harmonic and at fixed strain, and one soft mode can raise it greatly, so a film's is its cells' median. A metal atom is bonded to each O within 2.65 Å for In and 2.35 Å for Al. The number of atoms that a state is spread over is the inverse of the sum of their shares' squares. Bragg strength is the mean of the three largest |⟨exp(ik·r)⟩|², and crystal-like atoms are counted by Steinhardt's q₆, each for the more ordered of the cations and the anions. A cell that passed 0.35 or 25% was dropped.", "known_errors": "The following tests are of the same methods in amorphous In–Ga–Zn oxides, and not in this film. In one cell of InGaZnO₄, Γ alone gave gaps within 0.05 eV (1.1%) of this mesh's in r²SCAN, TASK, HSE06, PBE0, DD-RSH-CAM and G₀W₀, and finer meshes raised r²SCAN's ε∞ by 0.4%. G₀W₀'s gap there, at Γ, was 21% wider from HSE06 than from r²SCAN. Before any ageing, eight cells of InGaZnO₄ that were three times as large had mean gaps at Γ 11 ± 4% narrower in r²SCAN and 7 ± 2% in HSE06 than eight of 168 atoms (with standard errors). So the gap isn't converged in size, probably since a larger cell holds a deeper tail state. In r²SCAN those cells were 1.3 ± 0.8% denser, and their mean bonds 0.1 to 0.2% longer. For ten cells drawn at random across the films, r²SCAN in VASP (at 600 eV, with its own PAW datasets) gave gaps at Γ 1.2 to 2.7% narrower than our DFT code's, and pressures of 0.8 to 1.1 GPa, which our DFT code's stiffnesses turn into 0.8 to 1.2% more volume. With harder datasets, at 750 eV and Γ alone, one of them had −0.6 GPa.", "lab_check": "Measured amorphous oxides with Sn, Si or Mg were compared with the nearest of our films, or with a mean of two. Films with W, Al, Hf or any other added cation weren't checked, nor were any masses, edges or permittivities. Four densities, of In–Si and In–Sn oxides, were 7.2% off in r²SCAN (root mean square), and their changes by 60% of the measured ones, which misses our bars of 5 and 50%. In–Si's three were 5 to 9% too high and In–Sn's 4% too low, but they were measured in different ways. With no bar set, ours were 16 and 21% denser than an ALD Sn–Zn oxide and SnO₂ from solution. The peaks of nine In–O, Sn–O and Zn–O bond lengths were 0.8% off (root mean square), within our bar of 2%. Against six measured gaps of oxides with Sn or Mg, HSE06's were 17 to 45% too narrow (31% on average), which misses our bar of 15%, r²SCAN's 63% and TASK's 36%, while DD-RSH-CAM's were on average 18% too wide. HISS's and DD-PBE0's were 12 and 15% off, either way (root mean squares). No method gave the changes from film to film better than guessing none, though the papers' ways of reading a gap differ by about as much as their films do. A measured gap is an extrapolated onset, which leaves out the tail states that set these.", "cell": 5, "structure_in_r²SCAN": {"cube's_side_Å": 12.4341, "positions_Å": ["In 8.893 0.451 4.852", "In 4.743 7.460 9.361", "In 7.686 9.727 5.320", "In 10.524 2.036 2.463", "In 4.048 9.351 6.332", "In 11.024 3.789 4.998", "In 6.888 2.779 2.291", "In 10.399 10.468 7.354", "In 5.187 9.255 2.552", "In 10.677 6.728 11.087", "In 5.860 0.362 6.171", "In 10.512 11.303 1.176", "In 11.728 6.828 6.963", "In 1.381 8.428 8.341", "In 1.588 11.752 7.989", "In 9.636 4.554 8.285", "In 4.198 2.317 0.398", "In 6.618 10.109 8.503", "In 6.241 3.609 9.048", "In 11.741 1.072 6.636", "In 3.426 5.361 1.605", "In 11.223 0.218 9.841", "In 2.679 5.377 8.200", "In 0.706 0.641 0.695", "In 8.622 7.587 8.727", "In 8.461 8.144 2.212", "In 9.190 6.465 5.029", "In 8.114 4.838 12.102", "In 5.949 6.616 6.598", "In 10.653 2.583 11.714", "In 3.279 10.496 10.530", "In 1.907 1.910 10.013", "In 4.953 0.750 9.634", "In 1.343 7.238 11.267", "In 7.763 1.152 11.872", "In 8.267 1.154 8.528", "In 7.296 11.745 2.486", "In 0.727 4.319 0.199", "In 6.538 5.686 3.175", "In 12.013 9.833 10.841", "Al 1.219 3.090 3.013", "Al 10.276 5.254 1.926", "Al 12.319 4.316 9.470", "Al 4.685 3.196 6.638", "Al 3.931 2.126 3.824", "Al 11.777 8.069 1.617", "Al 5.033 5.188 11.124", "Al 0.199 6.066 3.778", "Al 6.236 7.895 0.182", "Al 0.892 10.428 2.996", "Al 10.264 9.952 3.918", "Al 7.558 3.492 5.811", "Al 0.517 10.073 5.721", "Al 3.598 12.014 2.080", "Al 2.373 9.035 1.221", "Al 1.860 2.662 6.003", "Al 2.810 12.155 5.122", "Al 8.749 9.464 11.361", "Al 3.312 7.274 3.666", "Al 6.237 10.759 11.896", "O 11.603 5.074 8.071", "O 11.065 10.717 9.232", "O 11.344 6.072 5.047", "O 4.332 5.816 3.404", "O 2.374 2.793 4.305", "O 6.075 4.342 6.699", "O 4.538 5.114 9.378", "O 1.551 3.853 9.224", "O 11.242 3.955 0.868", "O 3.003 0.023 9.322", "O 2.608 10.570 2.071", "O 5.415 9.434 0.271", "O 3.826 2.178 10.772", "O 3.426 0.439 3.630", "O 3.502 7.914 1.959", "O 1.693 10.931 4.551", "O 7.204 9.645 3.116", "O 9.399 0.958 10.458", "O 0.622 2.334 11.703", "O 9.487 11.345 2.982", "O 6.566 4.416 10.881", "O 1.334 6.652 7.251", "O 0.015 11.480 1.903", "O 6.107 9.225 6.578", "O 9.139 5.716 9.979", "O 10.002 3.907 3.126", "O 6.309 7.411 1.888", "O 8.919 6.228 2.921", "O 11.907 8.042 12.302", "O 9.643 10.928 5.452", "O 2.672 7.142 9.645", "O 8.261 1.256 2.865", "O 1.807 6.110 0.481", "O 9.172 4.312 5.973", "O 4.159 4.438 12.389", "O 12.000 9.865 4.207", "O 9.637 6.022 0.393", "O 0.836 8.846 2.070", "O 5.416 6.909 11.405", "O 4.603 9.543 9.073", "O 0.138 2.929 6.247", "O 7.079 6.757 4.958", "O 2.130 3.668 1.644", "O 10.412 9.069 2.156", "O 6.891 4.662 1.388", "O 8.506 9.510 7.676", "O 7.635 1.705 6.111", "O 10.674 0.945 0.706", "O 12.339 11.506 6.640", "O 1.488 10.204 9.485", "O 4.692 2.822 2.467", "O 12.393 5.398 10.900", "O 0.399 0.989 8.693", "O 6.650 7.098 8.514", "O 7.282 10.105 10.547", "O 8.096 3.247 8.200", "O 0.222 1.799 2.459", "O 9.606 8.381 10.302", "O 7.006 3.832 4.156", "O 3.040 3.781 6.758", "O 4.167 11.509 6.051", "O 10.034 0.410 7.688", "O 6.165 1.605 0.670", "O 5.072 2.180 8.002", "O 4.943 11.639 11.117", "O 12.345 7.941 9.797", "O 1.692 6.851 4.008", "O 6.559 12.165 8.091", "O 8.750 2.902 0.052", "O 10.639 1.601 4.788", "O 4.831 2.053 5.322", "O 2.892 0.670 0.887", "O 9.260 8.560 4.511", "O 9.581 6.684 7.158", "O 2.045 9.783 6.819", "O 7.954 8.413 0.119", "O 11.656 6.443 2.319", "O 7.059 11.757 4.785", "O 11.956 8.926 6.826", "O 6.799 1.627 10.054", "O 0.268 4.326 3.741", "O 7.548 11.606 0.337", "O 4.212 8.595 4.395", "O 10.988 3.197 9.765", "O 2.047 0.883 6.254", "O 2.313 9.137 11.911", "O 5.222 11.377 2.206", "O 0.089 11.902 11.405", "O 4.090 7.173 7.227", "O 10.131 10.381 11.879"], "greatest_shear_stress_from_being_held_cubic_GPa": 1.7}, "network_in_r²SCAN": {"percent_of_atoms_by_their_number_of_bonds": {"In": {"5": 42, "6": 58}, "Al": {"4": 80, "5": 20}, "O": {"2": 1, "3": 57, "4": 42}}, "bonds'_quartiles_Å": {"In–O": [2.106, 2.161, 2.238], "Al–O": [1.75, 1.775, 1.814]}, "percent_of_linked_polyhedra_that_share": {"a corner": 75, "an edge": 25, "a face": 1}, "radius_of_a_cell's_widest_void_to_the_nuclei_Å": 2.4, "Bragg_strength": 0.19, "percent_of_crystal-like_atoms": 8, "mean_Bader_charges_e": {"In": 1.95, "Al": 2.58, "O": -1.44}}, "edge_states_in_HSE06": {"highest_filled": {"atoms_that_it_is_spread_over": 11, "percent_on": {"In": 5, "Al": 1, "O": 94}}, "lowest_empty": {"atoms_that_it_is_spread_over": 121, "percent_on": {"In": 40, "Al": 6, "O": 54}}}, "warnings_on_these_values": ["permittivities: soft_polar_mode", "DD-PBE0's ε∞: coarse_field_mesh"], "values": {"gap, in eV": {"r²SCAN": 1.72, "TASK": 2.72, "HSE06": 2.73, "HISS": 3.64, "DD-PBE0": 3.75, "DD-RSH-CAM": 4.42}, "valence edge against a reference at the O atoms, in eV": {"r²SCAN": -10.57, "TASK": -11.15, "HSE06": -11.32, "HISS": -12.34, "DD-PBE0": -11.97, "DD-RSH-CAM": -12.68}, "conduction edge against a reference at the O atoms, in eV": {"r²SCAN": -8.85, "TASK": -8.43, "HSE06": -8.59, "HISS": -8.7, "DD-PBE0": -8.22, "DD-RSH-CAM": -8.26}, "electron's effective mass, in m₀": {"r²SCAN": 0.275, "TASK": 0.333, "HSE06": 0.289}, "optical permittivity ε∞": {"r²SCAN": 3.83, "DD-PBE0": 3.49}, "ions' part of the static permittivity": {"r²SCAN": 9.8}, "density, in g/cm³": {"r²SCAN": 5.68}, "mean In–O bond, in Å": {"r²SCAN": 2.192}, "mean Al–O bond, in Å": {"r²SCAN": 1.79}, "mean number of bonds of In": {"r²SCAN": 5.58}, "mean number of bonds of Al": {"r²SCAN": 4.2}, "mean number of bonds of O": {"r²SCAN": 3.41}}, "ageing_in_r²SCAN": {"trials": 476, "distinct_lower_forms_found,_summed_over_their_rounds": 3, "lower_forms_taken": 1, "each_cell's_fall_in_energy_eV": [0.21], "like_trials_afterwards_at_random_sites": 24, "falls_of_over_0.04_eV_in_those": []}, "note_on_the_runs": "A run of the ageing, or of its test, holds up to about 50 relaxations, of which only the longest gives the steps and atoms below. A figure in a warning there is one run's.", "run_times": ["anneals by molecular dynamics, and relaxations with a learned potential, and not DFT, 3 runs (150 atoms): 98 to 925 s each on one shared H100.", "r²SCAN relaxation of the atoms and the volume, in our DFT code, 2 runs (150 atoms): 22 to 29 s each on 16 vCPUs (AMD EPYC).", "rough r²SCAN relaxations that age the cell, in our DFT code, 159 runs (149 to 151 atoms): 157 to 1,405 s each on 8 vCPUs (AMD EPYC, Intel Xeon).", "r²SCAN relaxations of the ageing's lower forms, in our DFT code (150 atoms): 110 s on 16 vCPUs (AMD EPYC).", "permittivities by perturbation theory, in r²SCAN and then DD-PBE0, in our DFT code (150 atoms): 59 s on one H100.", "single points in r²SCAN, TASK, HSE06, HISS, DD-PBE0, DD-RSH-CAM, with the search for lower states, in our DFT code (150 atoms): 132 s on one H100.", "effective masses by perturbation theory, in r²SCAN, TASK and HSE06, in our DFT code (150 atoms): 19 s on one H100.", "r²SCAN relaxations that test the cell's ageing, in our DFT code (151 atoms): 1,016 s on 16 vCPUs (AMD EPYC)."]}